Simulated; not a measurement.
{"formula": "AgMnPaS4", "space_group": "Imma", "property": "magnetic ground state among collinear orders", "method": {"name": "r²SCAN", "program": "dft", "known_error": "On insulators without a U in our tests, it told rightly whether a magnet has a net moment or is an antiferromagnet in 124 of 135, missed measured ordered moments by 0.4 μB on average, and gave an order to 9 of 22 that really have none. Its competing phases and elements may have used any of our builds. Put on one zero, their energies agreed within 0.13 meV per atom in nine of ten, but about one magnetic run in fifty ended in another state."}, "notes": ["The moments are spins alone, and a site's is that within a sphere whose radius is about 0.4 of its atom's shortest bond.", "The values with spin–orbit coupling rest on a further run, with no atom moved and the spins started along c. All the others leave it out.", "Few compounds of Pa have been made, so a missing competing phase is likelier than usual.", "With spin–orbit coupling a gap in r²SCAN is usually too narrow, so it needn't be nearer the real one than the gap without."], "caution": "Some of these results are doubtful; see the notes after them.", "structure": {"cell": {"a": 7.541, "b": 8.177, "c": 10.321}, "sites": [["Ag", "4e", 0, 0.25, 0.6692], ["Mn", "4c", 0.25, 0.25, 0.25], ["Pa", "4a", 0, 0, 0], ["S", "8h", 0, 0.0386, 0.251], ["S", "8i", 0.2315, 0.25, 0.9965]], "relaxed_in": "r²SCAN", "starting_structure": "a calculated one from the Alexandria database"}, "values": {"magnetic_order": "antiferromagnetic", "kind_of_order_is_decided_in_this_method": true, "net_moment_μB_per_formula_unit": 0.0, "site_moments_μB": {"Mn": [4.26, -4.26]}, "with_spin_orbit": {"sizes_of_spin_moments_μB": {"Mn": 4.26}}, "without_it_on_the_same_k_points": {"sizes_of_spin_moments_μB": {"Mn": 4.26}}, "list_of_orders": [{"order": "the ground state's order (spins opposed in all of the Mn–Mn pairs at 3.77 Å and none at 6.60 Å)", "energy_meV_per_magnetic_atom": -17.8}, {"order": "spins opposed in all of the Mn–Mn pairs at 3.77 Å and half at 6.60 Å", "energy_meV_per_magnetic_atom": -13.6}, {"order": "spins opposed in none of the Mn–Mn pairs at 3.77 Å and all at 6.60 Å", "energy_meV_per_magnetic_atom": -12.8}, {"order": "spins opposed in half of the Mn–Mn pairs at 3.77 Å and half at 6.60 Å", "energy_meV_per_magnetic_atom": -11.3}, {"order": "parallel spins", "energy_meV_per_magnetic_atom": 0}]}, "ground_state": {"method": "r²SCAN", "program": "dft", "energy_above_hull_meV_per_atom": 0}, "notes_on_the_results": {"notes": ["By their coarse meshes of k-points, the list's energies can be several meV off.", "Spins are opposed in all of the Mn–Mn pairs at 3.77 Å. The spins form alternating (100) layers, 3.8 Å apart.", "This is the lowest state found from seven collinear starts. The list's distances and energies, per Mn, are from rougher runs with fewer k-points, on the structure relaxed from parallel spins. With the two compared states relaxed and with the full k-points, this state lies 18.4 meV per Mn below parallel spins. The list leaves out further states, from −9.9 up.", "The ground state's band edges weren't searched for again with spin–orbit coupling, so its gap with that may be too wide.", "Without a U, the gap in r²SCAN of a compound with moments on an open d shell can be several times too narrow."]}}